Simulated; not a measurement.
{"material": "amorphous Hf₀.₉Dy₀.₁O₁.₉₅ on InP", "family": "amorphous insulators on silicon, germanium and other cubic channels", "design": {"channel": "InP", "host": "Hf", "guest": "Dy", "share": 0.1, "nitrogen": 0}, "what": "one periodic stack of amorphous Hf₀.₉Dy₀.₁O₁.₉₅ and InP(001), with two interfaces", "formula": "Dy4Hf40In48O98P40", "method": "A stack is periodic, with two abrupt interfaces on InP(001), and has no native oxide, interlayer, hydrogen or fixed charge. Both of the channel's faces end in In. The insulator has just enough extra anions to take the electrons of the faces' cut bonds. The insulator was melted and quenched between the faces by the learned potential PET-MAD, with every mass set to 25 u, under restraints that keep the channel whole, its back bonds free of anions, the anions apart and the film unpolarised. Then r²SCAN relaxed it for up to about eight steps at one k-point, with the channel's inner planes held, and lined up the two sides by the potentials at their atoms. The insulator's edges are medians over 6 cells of the glass alone, which PET-MAD quenched and r²SCAN relaxed. They are from PBE0 with 1/ε∞ of exact exchange, in one snapshot of PET-MAD's zero-point and 300 K vibrations. The channel's edges are HSE06's at r²SCAN's lattice, with the valence edge raised as spin–orbit coupling raises r²SCAN's. The code is our DFT code, but for the channel's lattice and spin–orbit shift and the glass's ε∞, which are VASP's.", "check_against_measurements": {"summary": "This method failed its check, against internal photoemission from one group on 12 channels and photoemission from seven groups on silicon. Between channels, a change in the insulator's conduction edge over the channel's valence edge was 0.68 eV off (root mean square), where 0.5 was allowed and predicting no change gives 0.70. A change of insulator was 0.69 eV off for electrons, against 0.64, and 0.87 for holes, against 0.92. Without silica, both were about twice as far off as predicting no change. Against internal photoemission, the conduction edges of insulators other than silica lay 0.5 eV too low on silicon, on average, and 0.5 eV too high on germanium. Barriers for holes were 0.7 eV too high on average, and Al₂O₃'s and HfO₂'s on silicon 0.9 to 2.3 eV too high. Nine of the alloy channels weren't compared, SiGe among them. The channel's gap, which the barrier for electrons subtracts, is unchecked, as are the density, the permittivity and the bonds.", "properties": {}}, "known_limit": "Where our DFT code holds a lanthanide's 4f shell in the core, it uses pslibrary's PAW files with an added f projector. That projector was set by agreement with VASP, so a repeat in VASP isn't wholly independent.", "caveats": ["The potential feels no long-range field, and it sets where the ions near the interface end up, and so the interface's dipole. Melting eight pairs again in r²SCAN moved their mean barriers by up to 0.7 eV, and the standard errors leave that out.", "A stack has a gap if r²SCAN gives it over 0.3 eV at its one k-point. The others are averaged in, and the mean is unsound if they are the majority.", "The learned potential treated Dy as Y. DFT has Dy with its 4f shell in the core, so the edges leave out any 4f levels.", "By our own rule, a cell is partly crystallised if its cations' strongest Bragg peak is over half a perfect crystal's. Glassy ones have 0.15 to 0.4 of it, and some lie between.", "The hybrid's gaps of these glasses can miss those of real films by about 2 eV either way. Silica's is 9.9 eV against a measured 8.9 (Afanas'ev and Stesmans, 2000)."], "this_stack": {"electron_barrier_ev": 2.848, "hole_barrier_ev": 1.841, "r2scan_gap_at_one_k_point_ev": 1.767}, "mean_of_all_stacks": {"electron_barrier_ev": 2.571, "hole_barrier_ev": 2.119, "percent_with_a_gap": 100.0}, "partly_crystallised": false, "strongest_bragg_peak_of_the_cations": 0.299, "mean_atom_of_the_channel_faces": {"bonds_to_insulator_anions": 2.438, "bonds_to_insulator_cations": 0.188, "bonds_along_the_face": 0.0, "share_with_under_four_bonds": 0.0}, "largest_force_left_ev_angstrom": 0.06, "quench_ps": 13.8, "structure_from_learned_potential": {"lattice_angstrom": [[11.81, 0.0, 0.0], [0.0, 11.81, 0.0], [0.0, 0.0, 30.99]], "sites_fractional": [["In", 0.9798, 0.9733, 0.4818], ["In", 0.2846, 0.2782, 0.4711], ["In", 0.9999, 0.4777, 0.4753], ["In", 0.2741, 0.7741, 0.4741], ["In", 0.5237, 0.0054, 0.4665], ["In", 0.7393, 0.2583, 0.4921], ["In", 0.4925, 0.5077, 0.4757], ["In", 0.735, 0.7386, 0.4818], ["P", 0.13, 0.37, 0.4264], ["P", 0.3835, 0.1295, 0.4278], ["P", 0.1261, 0.8793, 0.4315], ["P", 0.3694, 0.6252, 0.4259], ["P", 0.6261, 0.3752, 0.4344], ["P", 0.8706, 0.1273, 0.4385], ["P", 0.6416, 0.8675, 0.4242], ["P", 0.8738, 0.6181, 0.4314], ["In", 0.9949, 0.2424, 0.3832], ["In", 0.2505, 0.002, 0.3816], ["In", 0.9976, 0.7464, 0.3837], ["In", 0.2477, 0.5011, 0.3791], ["In", 0.5073, 0.2569, 0.3809], ["In", 0.7588, 0.0065, 0.3818], ["In", 0.5015, 0.7499, 0.3808], ["In", 0.7502, 0.4986, 0.3826], ["P", 0.125, 0.125, 0.3334], ["P", 0.375, 0.375, 0.3334], ["P", 0.125, 0.625, 0.3334], ["P", 0.375, 0.875, 0.3334], ["P", 0.625, 0.125, 0.3334], ["P", 0.875, 0.375, 0.3334], ["P", 0.625, 0.625, 0.3334], ["P", 0.875, 0.875, 0.3334], ["In", 0.0, 0.0, 0.2858], ["In", 0.25, 0.25, 0.2858], ["In", 0.0, 0.5, 0.2858], ["In", 0.25, 0.75, 0.2858], ["In", 0.5, 0.0, 0.2858], ["In", 0.75, 0.25, 0.2858], ["In", 0.5, 0.5, 0.2858], ["In", 0.75, 0.75, 0.2858], ["P", 0.125, 0.375, 0.2382], ["P", 0.375, 0.125, 0.2382], ["P", 0.125, 0.875, 0.2382], ["P", 0.375, 0.625, 0.2382], ["P", 0.625, 0.375, 0.2382], ["P", 0.875, 0.125, 0.2382], ["P", 0.625, 0.875, 0.2382], ["P", 0.875, 0.625, 0.2382], ["In", 0.0, 0.25, 0.1905], ["In", 0.25, 0.0, 0.1905], ["In", 0.0, 0.75, 0.1905], ["In", 0.25, 0.5, 0.1905], ["In", 0.5, 0.25, 0.1905], ["In", 0.75, 0.0, 0.1905], ["In", 0.5, 0.75, 0.1905], ["In", 0.75, 0.5, 0.1905], ["P", 0.125, 0.125, 0.1429], ["P", 0.375, 0.375, 0.1429], ["P", 0.125, 0.625, 0.1429], ["P", 0.375, 0.875, 0.1429], ["P", 0.625, 0.125, 0.1429], ["P", 0.875, 0.375, 0.1429], ["P", 0.625, 0.625, 0.1429], ["P", 0.875, 0.875, 0.1429], ["In", 0.9991, 0.0013, 0.096], ["In", 0.2582, 0.2412, 0.0948], ["In", 0.9958, 0.5046, 0.0955], ["In", 0.2379, 0.7604, 0.0944], ["In", 0.4947, 0.0036, 0.0937], ["In", 0.7495, 0.2527, 0.0966], ["In", 0.4975, 0.5036, 0.0977], ["In", 0.7414, 0.7601, 0.0931], ["P", 0.1286, 0.3737, 0.0535], ["P", 0.3743, 0.1197, 0.0384], ["P", 0.118, 0.8886, 0.0426], ["P", 0.3721, 0.6323, 0.0522], ["P", 0.6254, 0.3811, 0.0517], ["P", 0.8727, 0.127, 0.0504], ["P", 0.6273, 0.9006, 0.0436], ["P", 0.8689, 0.6286, 0.0459], ["In", 0.0162, 0.2378, 0.0081], ["In", 0.2377, 0.01, 0.9837], ["In", 0.9597, 0.7846, 0.0004], ["In", 0.2755, 0.4768, 0.0095], ["In", 0.5217, 0.2488, 0.0006], ["In", 0.762, 0.0384, 0.988], ["In", 0.491, 0.7674, 0.0072], ["In", 0.7243, 0.5177, 0.0018], ["Hf", 0.65, 0.4807, 0.8841], ["O", 0.1171, 0.3446, 0.6764], ["O", 0.122, 0.0388, 0.7017], ["O", 0.2865, 0.5183, 0.7821], ["O", 0.9318, 0.5521, 0.6718], ["Hf", 0.0208, 0.0526, 0.912], ["O", 0.6887, 0.3381, 0.5547], ["O", 0.7461, 0.1401, 0.595], ["O", 0.705, 0.56, 0.6066], ["O", 0.3617, 0.5417, 0.5845], ["O", 0.6267, 0.4849, 0.6769], ["Hf", 0.1835, 0.0786, 0.7691], ["Hf", 0.1939, 0.1728, 0.6635], ["O", 0.8675, 0.1144, 0.9356], ["O", 0.004, 0.7238, 0.8369], ["O", 0.3865, 0.3914, 0.5094], ["O", 0.9358, 0.8449, 0.7241], ["O", 0.6133, 0.8415, 0.8034], ["Hf", 0.7639, 0.5869, 0.6824], ["O", 0.5213, 0.1333, 0.5896], ["Hf", 0.7943, 0.2736, 0.9253], ["O", 0.1198, 0.2822, 0.8792], ["O", 0.9332, 0.0121, 0.6429], ["O", 0.4921, 0.5243, 0.7569], ["O", 0.1871, 0.4103, 0.9524], ["O", 0.1292, 0.6065, 0.6298], ["O", 0.9599, 0.5403, 0.5781], ["Hf", 0.0491, 0.4014, 0.9154], ["O", 0.9068, 0.8186, 0.4999], ["O", 0.9713, 0.1097, 0.8537], ["Dy", 0.047, 0.9008, 0.6058], ["O", 0.2898, 0.2255, 0.6079], ["O", 0.1934, 0.0201, 0.6157], ["O", 0.564, 0.6481, 0.5061], ["Hf", 0.6112, 0.2624, 0.6074], ["O", 0.6049, 0.2591, 0.6719], ["O", 0.8816, 0.3564, 0.6144], ["O", 0.2275, 0.2106, 0.727], ["O", 0.1081, 0.763, 0.565], ["O", 0.6774, 0.3014, 0.8791], ["O", 0.6712, 0.1902, 0.968], ["Hf", 0.8891, 0.1795, 0.6279], ["O", 0.665, 0.8374, 0.5362], ["O", 0.4889, 0.9327, 0.5705], ["O", 0.7691, 0.643, 0.7397], ["Hf", 0.5697, 0.8657, 0.659], ["Dy", 0.07, 0.6818, 0.6943], ["O", 0.222, 0.7676, 0.883], ["Hf", 0.4823, 0.775, 0.5388], ["O", 0.1695, 0.4378, 0.5832], ["O", 0.4878, 0.3799, 0.6034], ["O", 0.3613, 0.3879, 0.7136], ["Hf", 0.0076, 0.722, 0.8999], ["O", 0.4912, 0.4718, 0.894], ["Hf", 0.3746, 0.0393, 0.6039], ["O", 0.6699, 0.6534, 0.8806], ["O", 0.3371, 0.0784, 0.6685], ["Hf", 0.4323, 0.4886, 0.8206], ["O", 0.7943, 0.635, 0.5366], ["O", 0.5944, 0.8468, 0.9103], ["Hf", 0.284, 0.2484, 0.8494], ["O", 0.6298, 0.6629, 0.9784], ["Hf", 0.5481, 0.7721, 0.8546], ["O", 0.1536, 0.9175, 0.8112], ["Hf", 0.6414, 0.0096, 0.5664], ["O", 0.3024, 0.0576, 0.5462], ["O", 0.3501, 0.2485, 0.9071], ["Hf", 0.9389, 0.012, 0.7082], ["O", 0.2906, 0.084, 0.8284], ["O", 0.9919, 0.8919, 0.9095], ["O", 0.6267, 0.2885, 0.7538], ["O", 0.1901, 0.5402, 0.7088], ["O", 0.1328, 0.8336, 0.6632], ["Dy", 0.7437, 0.8187, 0.7533], ["O", 0.2037, 0.9997, 0.9132], ["Hf", 0.348, 0.4124, 0.9221], ["Hf", 0.0394, 0.4573, 0.6305], ["O", 0.8684, 0.6783, 0.9291], ["O", 0.4382, 0.2926, 0.8198], ["O", 0.0905, 0.1134, 0.9701], ["Hf", 0.1604, 0.1328, 0.5627], ["O", 0.0652, 0.4228, 0.7872], ["O", 0.0907, 0.7012, 0.7636], ["Hf", 0.6073, 0.2607, 0.8184], ["O", 0.9072, 0.3453, 0.877], ["O", 0.6451, 0.0898, 0.5075], ["Hf", 0.7163, 0.7538, 0.9359], ["O", 0.8113, 0.8683, 0.9731], ["Hf", 0.2711, 0.9102, 0.6871], ["O", 0.4264, 0.8671, 0.4873], ["Hf", 0.7289, 0.7392, 0.5907], ["O", 0.4465, 0.6467, 0.8392], ["Hf", 0.8118, 0.4629, 0.5659], ["O", 0.87, 0.3919, 0.5089], ["O", 0.4018, 0.8862, 0.6445], ["O", 0.8949, 0.7763, 0.5939], ["O", 0.4123, 0.3794, 0.9824], ["Hf", 0.0135, 0.8383, 0.7885], ["O", 0.6057, 0.0242, 0.6737], ["O", 0.1531, 0.2286, 0.8001], ["Hf", 0.2639, 0.9294, 0.858], ["O", 0.3183, 0.9739, 0.7486], ["Dy", 0.1293, 0.5778, 0.8165], ["O", 0.5573, 0.8467, 0.7237], ["O", 0.3193, 0.7157, 0.5361], ["O", 0.4195, 0.8889, 0.8358], ["O", 0.6104, 0.4406, 0.823], ["Hf", 0.3453, 0.5984, 0.7242], ["O", 0.3068, 0.7599, 0.7178], ["O", 0.0101, 0.0291, 0.7698], ["O", 0.0961, 0.5937, 0.5139], ["O", 0.5422, 0.7162, 0.5991], ["O", 0.0386, 0.0269, 0.5419], ["O", 0.0579, 0.1953, 0.6147], ["Hf", 0.3219, 0.3691, 0.5717], ["O", 0.2899, 0.4318, 0.8581], ["O", 0.0949, 0.7153, 0.9601], ["O", 0.6935, 0.9016, 0.6128], ["Hf", 0.195, 0.3814, 0.7353], ["O", 0.0643, 0.5527, 0.8873], ["O", 0.7837, 0.0181, 0.7428], ["O", 0.3487, 0.8442, 0.9726], ["Hf", 0.4794, 0.9361, 0.7715], ["Hf", 0.8472, 0.0654, 0.8082], ["O", 0.2046, 0.2707, 0.5293], ["O", 0.6992, 0.1195, 0.8276], ["O", 0.8562, 0.8878, 0.8079], ["Hf", 0.6654, 0.1347, 0.7149], ["Hf", 0.9642, 0.6963, 0.541], ["O", 0.4335, 0.5899, 0.6702], ["Hf", 0.2013, 0.6132, 0.5707], ["O", 0.8849, 0.2229, 0.7868], ["O", 0.7036, 0.7358, 0.6616], ["Hf", 0.0002, 0.2865, 0.8237], ["O", 0.9381, 0.3382, 0.9607], ["O", 0.5517, 0.0787, 0.7616], ["O", 0.8403, 0.169, 0.6886], ["Hf", 0.5155, 0.5514, 0.6196], ["Hf", 0.53, 0.394, 0.7169], ["O", 0.3263, 0.5822, 0.9494], ["Hf", 0.2552, 0.7274, 0.9428], ["O", 0.7294, 0.4361, 0.9421]]}, "structure_after_r2scan": {"lattice_angstrom": [[11.81, 0.0, 0.0], [0.0, 11.81, 0.0], [0.0, 0.0, 30.99]], "sites_fractional": [["In", 0.9814, 0.9695, 0.4827], ["In", 0.2861, 0.279, 0.4699], ["In", 0.9996, 0.4749, 0.4744], ["In", 0.275, 0.7741, 0.4761], ["In", 0.5257, 0.0045, 0.4687], ["In", 0.7369, 0.2505, 0.4911], ["In", 0.4925, 0.5072, 0.4755], ["In", 0.7353, 0.7388, 0.4822], ["P", 0.1305, 0.3681, 0.4258], ["P", 0.3856, 0.1271, 0.4284], ["P", 0.1278, 0.8783, 0.4321], ["P", 0.3684, 0.6263, 0.4265], ["P", 0.6255, 0.3729, 0.4343], ["P", 0.8713, 0.1238, 0.4391], ["P", 0.64, 0.8667, 0.4247], ["P", 0.8736, 0.6181, 0.4315], ["In", 0.9937, 0.2406, 0.3834], ["In", 0.251, 0.0017, 0.3819], ["In", 0.998, 0.746, 0.3839], ["In", 0.2481, 0.5016, 0.3793], ["In", 0.5066, 0.2559, 0.3809], ["In", 0.7577, 0.0049, 0.3822], ["In", 0.5008, 0.7495, 0.381], ["In", 0.7498, 0.4976, 0.383], ["P", 0.125, 0.125, 0.3334], ["P", 0.375, 0.375, 0.3334], ["P", 0.125, 0.625, 0.3334], ["P", 0.375, 0.875, 0.3334], ["P", 0.625, 0.125, 0.3334], ["P", 0.875, 0.375, 0.3334], ["P", 0.625, 0.625, 0.3334], ["P", 0.875, 0.875, 0.3334], ["In", 0.0, 0.0, 0.2858], ["In", 0.25, 0.25, 0.2858], ["In", 0.0, 0.5, 0.2858], ["In", 0.25, 0.75, 0.2858], ["In", 0.5, 0.0, 0.2858], ["In", 0.75, 0.25, 0.2858], ["In", 0.5, 0.5, 0.2858], ["In", 0.75, 0.75, 0.2858], ["P", 0.125, 0.375, 0.2382], ["P", 0.375, 0.125, 0.2382], ["P", 0.125, 0.875, 0.2382], ["P", 0.375, 0.625, 0.2382], ["P", 0.625, 0.375, 0.2382], ["P", 0.875, 0.125, 0.2382], ["P", 0.625, 0.875, 0.2382], ["P", 0.875, 0.625, 0.2382], ["In", 0.0, 0.25, 0.1905], ["In", 0.25, 0.0, 0.1905], ["In", 0.0, 0.75, 0.1905], ["In", 0.25, 0.5, 0.1905], ["In", 0.5, 0.25, 0.1905], ["In", 0.75, 0.0, 0.1905], ["In", 0.5, 0.75, 0.1905], ["In", 0.75, 0.5, 0.1905], ["P", 0.125, 0.125, 0.1429], ["P", 0.375, 0.375, 0.1429], ["P", 0.125, 0.625, 0.1429], ["P", 0.375, 0.875, 0.1429], ["P", 0.625, 0.125, 0.1429], ["P", 0.875, 0.375, 0.1429], ["P", 0.625, 0.625, 0.1429], ["P", 0.875, 0.875, 0.1429], ["In", 0.0014, 0.999, 0.0943], ["In", 0.2575, 0.241, 0.094], ["In", 0.9952, 0.5048, 0.0948], ["In", 0.237, 0.7602, 0.0928], ["In", 0.4944, 0.002, 0.0933], ["In", 0.7509, 0.2512, 0.0963], ["In", 0.4974, 0.5033, 0.097], ["In", 0.7433, 0.7576, 0.0923], ["P", 0.1263, 0.3722, 0.0525], ["P", 0.3703, 0.1143, 0.0379], ["P", 0.1142, 0.8834, 0.0392], ["P", 0.3717, 0.6305, 0.0506], ["P", 0.6252, 0.3792, 0.0512], ["P", 0.8724, 0.125, 0.0494], ["P", 0.6274, 0.898, 0.0435], ["P", 0.8687, 0.6276, 0.0439], ["In", 0.017, 0.2342, 0.0061], ["In", 0.2358, 0.0042, 0.9803], ["In", 0.954, 0.7796, 0.9933], ["In", 0.2716, 0.4757, 0.0078], ["In", 0.5197, 0.2439, 0.0021], ["In", 0.7605, 0.0331, 0.9878], ["In", 0.4911, 0.7659, 0.0058], ["In", 0.7224, 0.5155, 0.0003], ["Hf", 0.6441, 0.4639, 0.882], ["O", 0.1178, 0.3497, 0.673], ["O", 0.11, 0.0433, 0.6989], ["O", 0.2767, 0.4929, 0.7817], ["O", 0.9265, 0.5382, 0.6677], ["Hf", 0.0176, 0.0538, 0.9095], ["O", 0.6868, 0.3292, 0.5522], ["O", 0.7433, 0.1337, 0.5981], ["O", 0.7006, 0.5449, 0.6049], ["O", 0.3612, 0.5348, 0.5858], ["O", 0.6151, 0.4666, 0.6761], ["Hf", 0.1661, 0.0681, 0.7688], ["Hf", 0.1884, 0.1817, 0.6645], ["O", 0.8682, 0.1118, 0.9363], ["O", 0.9879, 0.7193, 0.8349], ["O", 0.3863, 0.3903, 0.509], ["O", 0.9243, 0.8369, 0.7206], ["O", 0.5949, 0.7985, 0.7953], ["Hf", 0.7591, 0.5643, 0.6806], ["O", 0.5205, 0.135, 0.584], ["Hf", 0.7894, 0.2678, 0.9266], ["O", 0.1013, 0.2524, 0.8842], ["O", 0.9258, 0.0021, 0.6382], ["O", 0.4842, 0.4939, 0.7571], ["O", 0.1805, 0.4015, 0.9515], ["O", 0.1229, 0.6, 0.628], ["O", 0.9595, 0.5315, 0.5731], ["Hf", 0.0445, 0.3927, 0.9138], ["O", 0.9065, 0.8157, 0.5002], ["O", 0.943, 0.0974, 0.8515], ["Dy", 0.0474, 0.8913, 0.6052], ["O", 0.2909, 0.2206, 0.6085], ["O", 0.1956, 0.0123, 0.6203], ["O", 0.5649, 0.6474, 0.5056], ["Hf", 0.6113, 0.2557, 0.6066], ["O", 0.5881, 0.2387, 0.6712], ["O", 0.8819, 0.3492, 0.6097], ["O", 0.2047, 0.2129, 0.7308], ["O", 0.1107, 0.7581, 0.5626], ["O", 0.6775, 0.2838, 0.8782], ["O", 0.6689, 0.1858, 0.9685], ["Hf", 0.8983, 0.1737, 0.6257], ["O", 0.6654, 0.8324, 0.5376], ["O", 0.4961, 0.9207, 0.5793], ["O", 0.7729, 0.6236, 0.7371], ["Hf", 0.554, 0.8446, 0.651], ["Dy", 0.0514, 0.6725, 0.6927], ["O", 0.2053, 0.7573, 0.8817], ["Hf", 0.4854, 0.7719, 0.5398], ["O", 0.1702, 0.4323, 0.5796], ["O", 0.4865, 0.3729, 0.6032], ["O", 0.351, 0.3779, 0.7075], ["Hf", 0.014, 0.7192, 0.897], ["O", 0.486, 0.4445, 0.8929], ["Hf", 0.386, 0.0391, 0.6098], ["O", 0.6668, 0.6355, 0.8796], ["O", 0.3315, 0.0868, 0.6726], ["Hf", 0.4213, 0.4623, 0.8212], ["O", 0.7938, 0.6303, 0.5358], ["O", 0.5931, 0.8343, 0.9042], ["Hf", 0.2695, 0.2255, 0.8524], ["O", 0.6278, 0.6609, 0.9767], ["Hf", 0.5404, 0.7493, 0.8513], ["O", 0.131, 0.9148, 0.8129], ["Hf", 0.6454, 0.0031, 0.5705], ["O", 0.3121, 0.0406, 0.552], ["O", 0.337, 0.2285, 0.9099], ["Hf", 0.9281, 0.0111, 0.7037], ["O", 0.2888, 0.0677, 0.825], ["O", 0.9948, 0.8899, 0.9107], ["O", 0.5926, 0.2501, 0.753], ["O", 0.1876, 0.5484, 0.7103], ["O", 0.1267, 0.8226, 0.6646], ["Dy", 0.7336, 0.8005, 0.745], ["O", 0.2041, 0.9962, 0.9096], ["Hf", 0.3418, 0.3939, 0.9227], ["Hf", 0.0367, 0.45, 0.6258], ["O", 0.8744, 0.682, 0.9296], ["O", 0.4281, 0.2722, 0.8234], ["O", 0.0886, 0.1077, 0.9682], ["Hf", 0.1712, 0.121, 0.5639], ["O", 0.0572, 0.4069, 0.7854], ["O", 0.078, 0.6965, 0.7618], ["Hf", 0.5957, 0.2441, 0.8191], ["O", 0.8998, 0.3431, 0.876], ["O", 0.6509, 0.0783, 0.5099], ["Hf", 0.7132, 0.7457, 0.9322], ["O", 0.8007, 0.8654, 0.9697], ["Hf", 0.2494, 0.9288, 0.6826], ["O", 0.4267, 0.8695, 0.491], ["Hf", 0.7345, 0.728, 0.5914], ["O", 0.4398, 0.6189, 0.8413], ["Hf", 0.809, 0.4553, 0.5627], ["O", 0.867, 0.3865, 0.5054], ["O", 0.3819, 0.8772, 0.6471], ["O", 0.9004, 0.7639, 0.594], ["O", 0.4063, 0.3706, 0.9831], ["Hf", 0.9962, 0.8325, 0.7856], ["O", 0.5627, 0.0153, 0.6581], ["O", 0.1322, 0.2012, 0.8073], ["Hf", 0.2554, 0.9185, 0.8548], ["O", 0.284, 0.9501, 0.7458], ["Dy", 0.1135, 0.5687, 0.8129], ["O", 0.5641, 0.8335, 0.7142], ["O", 0.3239, 0.7083, 0.5365], ["O", 0.4051, 0.857, 0.8327], ["O", 0.6035, 0.421, 0.8212], ["Hf", 0.3521, 0.5829, 0.7264], ["O", 0.36, 0.7404, 0.743], ["O", 0.9924, 0.0212, 0.7666], ["O", 0.0995, 0.5902, 0.5118], ["O", 0.5417, 0.708, 0.5999], ["O", 0.0453, 0.0185, 0.543], ["O", 0.0648, 0.192, 0.6128], ["Hf", 0.3247, 0.3628, 0.5713], ["O", 0.2771, 0.406, 0.8591], ["O", 0.0989, 0.7035, 0.9592], ["O", 0.6993, 0.8872, 0.6148], ["Hf", 0.1845, 0.3847, 0.7343], ["O", 0.0601, 0.5443, 0.8835], ["O", 0.7613, 0.0183, 0.732], ["O", 0.3492, 0.8352, 0.9689], ["Hf", 0.45, 0.8738, 0.765], ["Hf", 0.8264, 0.0564, 0.8038], ["O", 0.2148, 0.2553, 0.529], ["O", 0.6733, 0.0948, 0.8222], ["O", 0.8348, 0.8803, 0.801], ["Hf", 0.611, 0.0958, 0.7128], ["Hf", 0.967, 0.6893, 0.5392], ["O", 0.4324, 0.5989, 0.6705], ["Hf", 0.203, 0.6071, 0.5702], ["O", 0.8597, 0.219, 0.7875], ["O", 0.707, 0.7139, 0.6598], ["Hf", 0.9816, 0.271, 0.8239], ["O", 0.9342, 0.3377, 0.9601], ["O", 0.5044, 0.0303, 0.752], ["O", 0.8895, 0.1761, 0.6866], ["Hf", 0.5126, 0.5427, 0.6213], ["Hf", 0.5177, 0.3668, 0.7143], ["O", 0.3244, 0.5697, 0.9464], ["Hf", 0.2561, 0.7162, 0.9404], ["O", 0.7214, 0.4286, 0.9412]]}, "definitions": "The barrier for holes is the channel's valence edge less the insulator's, and that for electrons is the insulator's conduction edge less the channel's. By our own rule, the glass's valence edge passes over one filled level for every 20 anions, which in oxides usually puts it 0.2 to 0.7 eV under the highest, and with nitrogen can put it further. Its conduction edge passes over up to as many empty levels that are spread over fewer than ten atoms.", "run_times": ["r²SCAN and HSE06 on the channel's crystal in our DFT code (8 atoms): 28 s on 16 vCPUs (AMD EPYC).", "melt, quench and vibrations of the glass with PET-MAD, 6 runs (103 atoms): 875 to 1,876 s each on 4 vCPUs (AMD EPYC, Intel Xeon).", "r²SCAN relaxation of the glass in our DFT code, 6 runs (103 atoms): 170 to 494 s each on 16 vCPUs (AMD EPYC, Intel Xeon).", "levels of the glass in our DFT code, once with HSE06 and twice with dielectric-dependent PBE0, 6 runs (103 atoms): 437 to 1,045 s each on 16 vCPUs (AMD EPYC, Intel Xeon).", "melt and quench of the insulator on the channel with PET-MAD, 10 runs (230 atoms): 930 to 1,713 s each on 16 vCPUs (AMD EPYC, Intel Xeon).", "r²SCAN relaxation of the stack in our DFT code, 10 runs (230 atoms): 252 to 685 s each on 16 vCPUs (AMD EPYC, Intel Xeon)."]}